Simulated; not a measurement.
{"formula": "RbGaH2AsO4F3", "space_group": "C2/c", "property": "Seebeck coefficient against doping and temperature", "of": {"carriers": "holes"}, "method": {"name": "Boltzmann equation at a constant relaxation time, on r²SCAN's bands with spin–orbit coupling", "program": "The DFT code and BoltzTraP2 26.3.1", "known_error": "In our only tests with gaps over 1 eV in r²SCAN, on three oxides and TiCoSb, whose gaps reach 2.2 eV, it fell short of all 14 measured coefficients, typically by a third."}, "notes": ["BoltzTraP2 interpolated the bands from 107 k-points that symmetry leaves distinct, and misses further points near the edges by about 1 meV.", "Each mass is that of one parabolic band with as many holes and the same conductivity or Seebeck coefficient.", "The values without an axis are for grains of all orientations side by side. In so low a symmetry the axes are the conductivity's principal ones, which are found anew at each doping and temperature.", "While one sign of carrier conducts, the coefficient depends on how the relaxation time changes with energy, and not on its length. The second set of values has scattering in proportion to the density of states, which in doped crystals missed measurements by more, nearly always falling short, and sometimes had the wrong sign.", "Doping only moves the Fermi level in the static crystal's bands, which is crude at 10²¹ per cm³. Phonon drag and polarons are left out, and whether the crystal can be so doped or so heated isn't calculated.", "The remaining notes are on the crystal's structure and ground state.", "The gap in r²SCAN is typically 20 to 30% too narrow, by our tests."], "caution": "Some of these results are doubtful; see the notes after them.", "values": {"net_doping_per_cm3": [1e+18, 1e+19, 1e+20, 1e+21], "seebeck_coefficient_microvolt_per_K": {"300 K": [781, 582, 384, 187], "600 K": [830, 632, 433, 234], "900 K": [858, 660, 461, 262]}, "seebeck_coefficient_with_scattering_by_density_of_states_microvolt_per_K": {"300 K": [742, 544, 346, 158], "600 K": [824, 626, 428, 233], "900 K": [868, 670, 472, 275]}, "seebeck_coefficient_by_axis_microvolt_per_K": {"best conducting": {"300 K": [782, 584, 385, 189], "600 K": [838, 640, 442, 243], "900 K": [867, 669, 470, 272]}, "second": {"300 K": [788, 590, 392, 195], "600 K": [830, 631, 433, 233], "900 K": [853, 655, 456, 256]}, "third": {"300 K": [770, 572, 373, 174], "600 K": [817, 618, 420, 220], "900 K": [848, 649, 451, 252]}}, "conductivity_over_relaxation_time_1e18_per_ohm_m_s": {"300 K": [0.002, 0.02, 0.2, 1.8], "600 K": [0.0012, 0.012, 0.12, 1.1], "900 K": [0.00088, 0.0088, 0.087, 0.83]}, "conductivity_over_relaxation_time_by_axis_1e18_per_ohm_m_s": {"best conducting": {"300 K": [0.0024, 0.024, 0.24, 2.1], "600 K": [0.0015, 0.015, 0.15, 1.4], "900 K": [0.0011, 0.011, 0.11, 1.1]}, "second": {"300 K": [0.002, 0.02, 0.19, 1.8], "600 K": [0.0012, 0.012, 0.12, 1.1], "900 K": [0.00088, 0.0088, 0.088, 0.83]}, "third": {"300 K": [0.0016, 0.016, 0.16, 1.4], "600 K": [0.00087, 0.0087, 0.086, 0.79], "900 K": [0.0006, 0.006, 0.06, 0.56]}}, "fermi_level_below_the_valence_band_top_eV": {"300 K": [-0.19, -0.13, -0.07, 0.0], "600 K": [-0.42, -0.3, -0.18, -0.06], "900 K": [-0.67, -0.49, -0.31, -0.13]}, "conductivity_mass_in_electron_masses": {"300 K": [14, 14, 14, 16], "600 K": [24, 24, 24, 25], "900 K": [32, 32, 32, 34]}, "seebeck_mass_in_electron_masses": {"300 K": [9.3, 9.3, 9.2, 8.6], "600 K": [6.8, 6.8, 6.8, 6.4], "900 K": [5.6, 5.6, 5.6, 5.4]}, "highest_power_factor_over_relaxation_time_1e10_W_per_m_K2_s": {"300 K": 6.2, "600 K": 6.1, "900 K": 5.7}, "doping_at_that_power_factor_per_cm3": {"300 K": 1e+21, "600 K": 1e+21, "900 K": 1e+21}, "seebeck_coefficient_at_that_power_factor_microvolt_per_K": {"300 K": 190, "600 K": 234, "900 K": 262}, "gap_of_these_bands_eV": 5.3}, "structure": {"cell": {"a": 11.887, "b": 8.628, "c": 7.281, "beta": 120.76}, "sites": [["Rb", "4c", 0.25, 0.25, 0], ["Ga", "4a", 0, 0, 0], ["H", "8f", 0.2014, 0.4123, 0.4188], ["As", "4e", 0, 0.3022, 0.25], ["O", "8f", 0.0645, 0.2001, 0.132], ["O", "8f", 0.1214, 0.4236, 0.4286], ["F", "4e", 0, 0.9173, 0.25], ["F", "8f", 0.1735, 0.0661, 0.6095]], "relaxed_in": "r²SCAN", "starting_structure": "a calculated one from the Materials Cloud three-dimensional crystals database, as copied in the data set Massive Atomic Diversity"}, "ground_state": {"method": "r²SCAN", "program": "dft", "energy_above_hull_meV_per_atom": 0, "magnetic_order": "none"}, "notes_on_the_results": {"notes": ["The holes are so heavy that they may hop rather than move in bands, which the calculation assumes.", "The bands have a gap of 5.30 eV, against a gap of 5.30 eV without spin–orbit coupling.", "Within 0.3 eV of their top, the valence bands have maxima at the zone-boundary point k = (0.5, 0.5, 0) (2 valleys), at the zone-boundary point k = (1, 0, −0.5) (one valley, 0.04 eV lower), at a point near k = (0.68, 0.02, −0.55) (2 valleys, 0.14 eV lower), at the zone-boundary point k = (0.5, 0.5, −0.5) (2 valleys, 0.21 eV lower) and further off at other points. Here k is in the reciprocal axes of the conventional cell. Valleys with a barrier of under 15 meV between them count as one.", "The highest power factor is sought among the dopings of 10¹⁷ to 10²¹ per cm³ that give the coefficient the carriers' own sign, and leave the Fermi level within 0.5 eV of the gap. At 600 and 900 K it is still rising at one of those limits."]}, "run_times": {"this_property": ["r²SCAN+SOC single point with band energies, 3 runs (24 atoms, 36 k-points): from 26 s (bands at 26 k-points) to 36 s (bands at 82 k-points) on 16 vCPUs (AMD EPYC), summing to 90 s.", "BoltzTraP2, band interpolation and Boltzmann transport (24 atoms, 15 bands, 107 irreducible k-points): 6 s on 4 vCPUs (AMD EPYC).", "BoltzTraP2, band interpolation and search for valleys (24 atoms, 15 bands, 107 irreducible k-points): 3 s on 4 vCPUs (AMD EPYC).", "Together these used 25 vCPU-minutes."]}}